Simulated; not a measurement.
{"reaction": "Mo(O)Et4 → Mo(O)HEt3 + C2H4", "what": "β-Hydride elimination from Et in tetraethyloxomolybdenum, in the gas", "ligands": {"Et": "ethyl"}, "about": "Each species is calculated as one uncharged molecule in vacuum, in its lowest form found, whatever its form in a real solid, liquid or vapour. Molecules are chosen to fill series, and some have never been made.", "series": ["β-Hydride elimination from X in Mo(O)X4, in the gas"], "method": {"program": "The DFT code, in Gaussian basis sets, with all electrons and scalar relativity (X2C).", "structures": "Shapes, conformers and spins were searched with the learned potential OrbMol-v2. The lowest few of each spin were then relaxed in PBE0-D3(BJ), which also gave the harmonic vibrations. That used x2c-TZVPPall on C and H, and the energies' basis on other atoms.", "energies": "Single points on those structures, each with a search for lower electronic states, in x2c-TZVPPall (quadruple zeta from K on) with added diffuse functions, and with no counterpoise correction. Open shells are unrestricted, and so is a singlet where that lowers it. Each species has the spin that is lowest in ωB97M-V, which is the main method. ωB97M(2) is a double hybrid.", "CCSD(T)": "On restricted Hartree–Fock orbitals, in x2c-TZVPPall, plus MP2's change on going to x2c-QZVPPall with added diffuse functions. Hf to Hg instead have cc-pwCVTZ-PP and cc-pwCVQZ-PP, with core potentials. The valence is correlated, with any shells just under it, and the rest is frozen. It isn't extrapolated to a complete basis.", "thermal_terms": "An ideal gas at 1 bar, of rigid rotors with PBE0-D3(BJ)'s unscaled harmonic vibrations. The entropy of modes under about 100 cm⁻¹ is damped by Grimme's formula. Only one conformer counts, so entropies and free energies of floppy molecules are rough. All the methods share these terms, and the spin–orbit shift.", "charges_and_bond_orders": "Intrinsic charges and spin populations come from the DFT code's own form of intrinsic atomic orbitals, and bond orders are Wiberg–Mayer indices in similar orbitals.", "spin_orbit_coupling": "Its shift is that of self-consistent two-component PBE0, in a triple-zeta basis with spin–orbit core potentials on heavy atoms. A light degenerate radical has its first-order lowering instead, and a free F, Cl or Br atom has its hydride's shift plus that lowering (an atom's from the DFT code's built-in PBE atom)."}, "check_against_measurements": "This kind of step is unchecked, as the check had no such case. On 16 measured enthalpies of reductive elimination (of H2, CH4, SiH4 or a halogen, mostly from groups 13 and 14), ωB97M-V is off by a mean of 11 kJ/mol (3.7%), and passes the marks that were set beforehand.", "check_of_the_search": "Of 139 random reactions that were searched again, with 2.5 times the effort and other random starts, 0 of 263 species and 2 of 32 saddles came out over 4 kJ/mol lower. The largest fall in a barrier was 41 kJ/mol (13%). The reaction enthalpies moved by a mean of 0.1 kJ/mol (0.04%). That leaves out 1 whose repeat hadn't ended.", "products_less_reactants": {"enthalpy_at_298_K_kJ_per_mol": {"ωB97M-V": 64.5, "PBE0-D3(BJ)": 86.0, "r²SCAN-D4": 86.6, "ωB97M(2)": 74.1, "CCSD(T)": 72.2}, "agreement": "The 5 values agree on its sign. They span 22 kJ/mol, or 34% of ωB97M-V's.", "its_parts_kJ_per_mol": {"ωB97M-V electronic energy": 74.9, "spin–orbit shift": 0.1, "PBE0-D3(BJ) zero-point energy": -11.0, "heating to 298 K": 0.4}, "PBE0-D3(BJ)_entropy_at_298_K_J_per_mol_K": 154, "ωB97M-V_Gibbs_energy_at_1_bar_kJ_per_mol": {"298 K": 18, "500 K": -14, "700 K": -45}, "D3(BJ)_dispersion's_part_of_PBE0's_value_kJ_per_mol": 13.2}, "barrier": {"path": "One step, in the reactant's spin, in which a hydrogen moves from the ligand's β carbon to the centre, through a four-membered ring. No other mechanism was searched, and one may be faster.", "search": "It's the lowest found in 40 tries with the learned potential OrbMol-v2, refined in ωB97M-V. Only the potential's own saddle, which lies close by, was followed downhill to both sides.", "check_against_measurements": "This reaction counts as unchecked, as the check had too few cases like it. A check on 9 measured activation energies (of β-hydride elimination from alkyls of B, Al and Ga, and of the decay of SiH4, Si2H6 and GeH4) missed its marks, as only 5 gave a saddle in PBE0. With ωB97M-V added for such saddles, 9 of the same cases give one, and ωB97M-V is off by a mean of 10 kJ/mol (6.3%), and most on Si2H6, whose saddle lies under its products. Its changes between like molecules are 83% off, and too few are clear for a verdict.", "notes": ["PBE0-D3(BJ) gave no saddle here that could be followed down to both sides, so for this barrier the structures and vibrations of the saddle and the reactants are ωB97M-V's."], "from_the_separate_reactants_to_the_saddle_without_tunnelling": {"enthalpy_at_298_K_kJ_per_mol": {"ωB97M-V": 94.1, "PBE0-D3(BJ)": 100.4, "r²SCAN-D4": 91.3, "ωB97M(2)": 92.0, "CCSD(T)": 89.4}, "agreement": "The 5 values agree on its sign. They span 11 kJ/mol, or 12% of ωB97M-V's.", "its_parts_kJ_per_mol": {"ωB97M-V electronic energy": 103.5, "spin–orbit shift": 0.1, "ωB97M-V zero-point energy": -7.5, "heating to 298 K": -1.9}, "ωB97M-V_entropy_at_298_K_J_per_mol_K": -13, "ωB97M-V_Gibbs_energy_at_1_bar_kJ_per_mol": {"298 K": 98, "500 K": 101, "700 K": 104}, "D3(BJ)_dispersion's_part_of_PBE0's_value_kJ_per_mol": 1.4}, "saddle_in_ωB97M-V_with_PBE0's_charges_and_orders": {"imaginary_wavenumber_cm⁻¹": 453, "breaking": [{"bond": "C–H", "length_Å": 1.709, "order": 0.27}, {"bond": "Mo–C", "length_Å": 2.55, "order": 0.27}], "forming": [{"bond": "Mo–H", "length_Å": 1.721, "order": 0.51}], "moving_hydrogen's_intrinsic_charge_e": -0.07, "centre's_intrinsic_charge_e": 1.28, "atoms_Å": "Mo 0.000 0.000 0.000; O -1.428 0.720 -0.497; C -1.180 -2.054 -1.707; C -1.052 -1.870 -0.200; H -1.629 -3.021 -1.946; H -1.799 -1.277 -2.154; H -0.205 -2.036 -2.205; H -0.533 -2.715 0.248; H -2.026 -1.775 0.274; C 0.231 2.760 1.143; C 0.334 1.318 1.636; H -0.793 2.998 0.860; H 0.543 3.461 1.921; H 0.863 2.946 0.273; H 1.356 1.090 1.965; H -0.315 1.150 2.493; C 1.760 -0.041 -2.756; C 1.385 0.733 -1.497; H 2.389 0.559 -3.417; H 2.308 -0.957 -2.535; H 0.872 -0.319 -3.326; H 0.854 1.646 -1.784; H 2.285 1.051 -0.960; C 1.548 -1.698 1.328; C 1.999 -1.584 0.042; H 0.075 -0.848 1.495; H 2.021 -1.135 2.122; H 0.978 -2.556 1.650; H 2.833 -0.942 -0.191; H 1.723 -2.317 -0.703"}}, "repeat_with_ωB97M-V's_structures": {"reaction": {"enthalpy_at_298_K_kJ_per_mol": {"ωB97M-V": 61.5, "PBE0-D3(BJ)": 86.8, "r²SCAN-D4": 83.7, "ωB97M(2)": 70.0}, "change_from_the_first_kJ_per_mol": {"ωB97M-V electronic energy": -0.2, "zero-point energy": -2.6}}}, "rates": {"method": "Transition-state theory for this one path, with no tunnelling or recrossing. It's capped where the step or its reverse would outrun the collisions of hard spheres 5 Å across. It's the forward rate alone, in the high-pressure limit, so a small molecule at a reactor's pressure can be far slower, and a surface far faster. The rates aren't checked against measurements, and an error of 10 kJ/mol changes one 8-fold at 300 °C. The methods share their entropies, whose error can be tenfold too, and isn't in the spread.", "200 °C": {"log10_of_the_rate_per_s": {"ωB97M-V": 1.9, "PBE0-D3(BJ)": 1.2, "r²SCAN-D4": 2.2, "ωB97M(2)": 2.1, "CCSD(T)": 2.4}, "spread_across_methods_in_powers_of_ten": 1.2, "in_ωB97M-V": {"set_by": "the saddle", "ΔH_kJ_per_mol": 93, "log10_of_the_prefactor_of_exp(−ΔH/RT)_per_s": 12.2}}, "300 °C": {"log10_of_the_rate_per_s": {"ωB97M-V": 3.8, "PBE0-D3(BJ)": 3.2, "r²SCAN-D4": 4.0, "ωB97M(2)": 4.0, "CCSD(T)": 4.2}, "spread_across_methods_in_powers_of_ten": 1.0, "in_ωB97M-V": {"set_by": "the saddle", "ΔH_kJ_per_mol": 93, "log10_of_the_prefactor_of_exp(−ΔH/RT)_per_s": 12.3}}, "400 °C": {"log10_of_the_rate_per_s": {"ωB97M-V": 5.1, "PBE0-D3(BJ)": 4.6, "r²SCAN-D4": 5.3, "ωB97M(2)": 5.3, "CCSD(T)": 5.5}, "spread_across_methods_in_powers_of_ten": 0.9, "in_ωB97M-V": {"set_by": "the saddle", "ΔH_kJ_per_mol": 93, "log10_of_the_prefactor_of_exp(−ΔH/RT)_per_s": 12.3}}}, "species": [{"species": "Mo(O)Et4", "name": "tetraethyloxomolybdenum", "formula": "C8H20MoO", "spin": "singlet", "starts_relaxed": {"by the learned potential": 32, "by DFT, until clearly higher": 3}, "in_PBE0-D3(BJ)": {"bonds_to_the_centre": [{"ligand": "O", "count": 1, "distances_Å": {"Mo–O": 1.667}, "bond_order": 1.95, "relaxed_force_constant_N_per_m": 827, "ligand's_intrinsic_charge_e": -0.5}, {"ligand": "Et", "count": 3, "distances_Å": {"Mo–C": 2.122}, "bond_order": 0.88, "relaxed_force_constant_N_per_m": 190, "ligand's_intrinsic_charge_e": -0.16}, {"ligand": "Et", "count": 1, "distances_Å": {"Mo–C": 2.193}, "bond_order": 0.73, "relaxed_force_constant_N_per_m": 180, "ligand's_intrinsic_charge_e": -0.26}], "angles_degrees": {"C–Mo–C": [75, 105, 117, 145], "C–Mo–O": [91, 117, 126]}, "centre's_charge_e": {"intrinsic": 1.39, "Bader": 2.02}, "dipole_moment_D": 2.27, "highest_filled_level_eV": -6.65, "orbital_gap_eV": 4.61, "zero_point_energy_kJ_per_mol": 689.5, "entropy_at_298_K_J_per_mol_K": 515, "strongest_harmonic_infrared_bands_[cm⁻¹,km/mol]": [[464, 68], [1024, 150], [1184, 64], [3034, 132], [3096, 101]], "atoms_Å": "Mo 0.000 0.000 0.000; O -0.810 0.546 -1.351; C -1.909 -2.340 -0.903; C -1.437 -1.536 0.282; H -2.740 -3.001 -0.638; H -2.240 -1.681 -1.707; H -1.109 -2.969 -1.300; H -1.157 -2.171 1.126; H -2.229 -0.843 0.621; C -0.944 2.470 1.656; C -0.117 1.196 1.745; H -1.983 2.255 1.400; H -0.948 3.019 2.602; H -0.559 3.144 0.889; H 0.924 1.414 2.025; H -0.496 0.527 2.531; C 2.127 0.126 -2.322; C 1.869 0.485 -0.880; H 3.071 0.548 -2.680; H 2.185 -0.957 -2.457; H 1.323 0.496 -2.959; H 1.730 1.576 -0.771; H 2.689 0.179 -0.226; C 1.620 -1.743 1.580; C 1.174 -1.848 0.127; H 0.777 -1.731 2.280; H 2.216 -0.844 1.774; H 2.246 -2.593 1.870; H 2.043 -1.888 -0.528; H 0.607 -2.765 -0.024"}}, {"species": "Mo(O)HEt3", "name": "triethylhydridooxomolybdenum", "formula": "C6H16MoO", "spin": "singlet", "starts_relaxed": {"by the learned potential": 40, "by DFT, until clearly higher": 4}, "in_PBE0-D3(BJ)": {"bonds_to_the_centre": [{"ligand": "O", "count": 1, "distances_Å": {"Mo–O": 1.659}, "bond_order": 1.99, "relaxed_force_constant_N_per_m": 852, "ligand's_intrinsic_charge_e": -0.48}, {"ligand": "H", "count": 1, "distances_Å": {"Mo–H": 1.669}, "bond_order": 0.72, "relaxed_force_constant_N_per_m": 222, "ligand's_intrinsic_charge_e": -0.14}, {"ligand": "Et", "count": 1, "distances_Å": {"Mo–C": 2.161}, "bond_order": 0.81, "relaxed_force_constant_N_per_m": 185, "ligand's_intrinsic_charge_e": -0.22}, {"ligand": "Et", "count": 1, "distances_Å": {"Mo–C": 2.122}, "bond_order": 0.81, "relaxed_force_constant_N_per_m": 207, "ligand's_intrinsic_charge_e": -0.12}, {"ligand": "Et", "count": 1, "distances_Å": {"Mo–C": 2.15}, "bond_order": 0.73, "relaxed_force_constant_N_per_m": 190, "ligand's_intrinsic_charge_e": -0.3}], "angles_degrees": {"C–Mo–C": [84, 114, 138], "C–Mo–H": [68, 70, 122], "C–Mo–O": [96, 102, 124], "H–Mo–O": [109]}, "centre's_charge_e": {"intrinsic": 1.26, "Bader": 1.95}, "dipole_moment_D": 3.49, "highest_filled_level_eV": -6.9, "orbital_gap_eV": 4.96, "zero_point_energy_kJ_per_mol": 544.4, "entropy_at_298_K_J_per_mol_K": 451, "strongest_harmonic_infrared_bands_[cm⁻¹,km/mol]": [[948, 49], [1055, 188], [1993, 61], [2696, 42], [3029, 44]], "atoms_Å": "Mo 0.000 0.000 0.000; O -1.091 -0.094 -1.246; H 0.388 1.602 0.260; C -0.765 1.429 2.736; C -1.337 0.922 1.426; H -0.012 2.203 2.571; H -1.547 1.863 3.368; H -0.294 0.635 3.319; H -2.090 0.146 1.608; H -1.837 1.737 0.900; C 1.995 -0.973 -1.299; C 1.800 0.493 -1.010; H 2.943 -1.371 -0.939; H 1.237 -1.624 -0.768; H 1.848 -1.229 -2.347; H 1.620 1.108 -1.886; H 2.577 0.937 -0.395; C 1.564 -1.021 2.071; C 0.222 -1.502 1.523; H 1.656 -1.168 3.149; H 1.718 0.066 1.928; H 2.410 -1.518 1.593; H 0.271 -2.527 1.151; H -0.566 -1.449 2.272"}}, {"species": "C2H4", "name": "ethylene", "formula": "C2H4", "smiles": "C=C", "spin": "singlet"}], "run_times": ["search over shapes, conformers and spins, with the learned potential OrbMol-v2, 3 runs (6 to 30 atoms): 14 to 279 s each on 4 vCPUs (AMD EPYC).", "PBE0-D3(BJ) relaxations and vibrations, in the DFT code (30 atoms): 593 s on 16 vCPUs (AMD EPYC).", "single points in four functionals, with PBE0's charges and bond orders, in the DFT code, 4 runs (30 atoms): 115 to 306 s each on 16 vCPUs (AMD EPYC, Intel Xeon).", "PBE0-D3(BJ) relaxations and vibrations, in the DFT code (24 atoms): 459 s on 8 vCPUs (AMD EPYC).", "single points in four functionals, with PBE0's charges and bond orders, in the DFT code, 2 runs (24 atoms): 137 to 147 s each on 8 vCPUs (AMD EPYC).", "PBE0-D3(BJ) relaxations and vibrations, in the DFT code (6 atoms): 10 s on 4 vCPUs (AMD EPYC).", "single points in four functionals, with PBE0's charges and bond orders, in the DFT code, 2 runs (6 atoms): 15 to 17 s each on 4 vCPUs (AMD EPYC).", "PBE0 single points without and with spin–orbit coupling, in the DFT code, 4 runs (24 to 30 atoms): 22 to 48 s each on 8 vCPUs (AMD EPYC, Intel Xeon).", "CCSD(T) in a triple-zeta basis, and MP2 in a quadruple-zeta one, in the DFT code, 3 runs (30 atoms): 45 to 53 s each on one H200.", "CCSD(T) in a triple-zeta basis, and MP2 in a quadruple-zeta one, in the DFT code (24 atoms): 548 s on 32 vCPUs (AMD EPYC).", "PBE0 single points without and with spin–orbit coupling, in the DFT code (6 atoms): 3 s on 4 vCPUs (AMD EPYC).", "CCSD(T) in a triple-zeta basis, and MP2 in a quadruple-zeta one, in the DFT code (6 atoms): 5 s on 4 vCPUs (AMD EPYC).", "search for the saddle point, with the learned potential OrbMol-v2 (30 atoms): 885 s on 4 vCPUs (AMD EPYC).", "PBE0-D3(BJ) saddle search and vibrations, in the DFT code (30 atoms): 48 s on 16 vCPUs (AMD EPYC).", "ωB97M-V saddle search, relaxations and vibrations, in the DFT code (30 atoms): 519 s on 16 vCPUs (AMD EPYC).", "ωB97M-V relaxation and vibrations, in the DFT code, 2 runs (24 to 30 atoms): 289 to 476 s each on 16 vCPUs (AMD EPYC, Intel Xeon).", "ωB97M-V relaxation and vibrations, in the DFT code (6 atoms): 24 s on 4 vCPUs (AMD EPYC)."]}